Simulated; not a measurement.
{"material": "amorphous Ti₀.₆Si₀.₄O₁.₄₅N₀.₃₆ on InP", "family": "amorphous insulators on silicon, germanium and other cubic channels", "design": {"channel": "InP", "host": "Ti", "guest": "Si", "share": 0.4, "nitrogen": 0.2}, "what": "one periodic stack of amorphous Ti₀.₆Si₀.₄O₁.₄₅N₀.₃₆ and InP(001), with two interfaces", "formula": "In48Ti33N22O89P40Si22", "method": "A stack is periodic, with two abrupt interfaces on InP(001), and has no native oxide, interlayer, hydrogen or fixed charge. Both of the channel's faces end in In. The insulator has just enough extra anions to take the electrons of the faces' cut bonds. The insulator was melted and quenched between the faces by the learned potential PET-MAD, with every mass set to 25 u, under restraints that keep the channel whole, its back bonds free of anions, the anions apart and the film unpolarised. Then r²SCAN relaxed it for up to about eight steps at one k-point, with the channel's inner planes held, and lined up the two sides by the potentials at their atoms. The insulator's edges are medians over 6 cells of the glass alone, which PET-MAD quenched and r²SCAN relaxed. They are from PBE0 with 1/ε∞ of exact exchange, in one snapshot of PET-MAD's zero-point and 300 K vibrations. The channel's edges are HSE06's at r²SCAN's lattice, with the valence edge raised as spin–orbit coupling raises r²SCAN's. The code is our DFT code, but for the channel's lattice and spin–orbit shift and the glass's ε∞, which are VASP's.", "check_against_measurements": {"summary": "This method failed its check, against internal photoemission from one group on 12 channels and photoemission from seven groups on silicon. Between channels, a change in the insulator's conduction edge over the channel's valence edge was 0.68 eV off (root mean square), where 0.5 was allowed and predicting no change gives 0.70. A change of insulator was 0.69 eV off for electrons, against 0.64, and 0.87 for holes, against 0.92. Without silica, both were about twice as far off as predicting no change. Against internal photoemission, the conduction edges of insulators other than silica lay 0.5 eV too low on silicon, on average, and 0.5 eV too high on germanium. Barriers for holes were 0.7 eV too high on average, and Al₂O₃'s and HfO₂'s on silicon 0.9 to 2.3 eV too high. Nine of the alloy channels weren't compared, SiGe among them. The channel's gap, which the barrier for electrons subtracts, is unchecked, as are the density, the permittivity and the bonds.", "properties": {}}, "caveats": ["The potential feels no long-range field, and it sets where the ions near the interface end up, and so the interface's dipole. Melting eight pairs again in r²SCAN moved their mean barriers by up to 0.7 eV, and the standard errors leave that out.", "A stack has a gap if r²SCAN gives it over 0.3 eV at its one k-point. The others are averaged in, and the mean is unsound if they are the majority.", "By our own rule, a cell is partly crystallised if its cations' strongest Bragg peak is over half a perfect crystal's. Glassy ones have 0.15 to 0.4 of it, and some lie between.", "The hybrid's gaps of these glasses can miss those of real films by about 2 eV either way. Silica's is 9.9 eV against a measured 8.9 (Afanas'ev and Stesmans, 2000)."], "this_stack": {"electron_barrier_ev": 2.018, "hole_barrier_ev": 1.373, "r2scan_gap_at_one_k_point_ev": 1.773}, "mean_of_all_stacks": {"electron_barrier_ev": 1.77, "hole_barrier_ev": 1.621, "percent_with_a_gap": 100.0}, "partly_crystallised": false, "strongest_bragg_peak_of_the_cations": 0.237, "mean_atom_of_the_channel_faces": {"bonds_to_insulator_anions": 2.062, "bonds_to_insulator_cations": 0.25, "bonds_along_the_face": 0.0, "share_with_under_four_bonds": 0.0}, "largest_force_left_ev_angstrom": 0.069, "quench_ps": 13.8, "structure_from_learned_potential": {"lattice_angstrom": [[11.81, 0.0, 0.0], [0.0, 11.81, 0.0], [0.0, 0.0, 33.429]], "sites_fractional": [["In", 0.9818, 0.0233, 0.4451], ["In", 0.2561, 0.2285, 0.4475], ["In", 0.0326, 0.5073, 0.4429], ["In", 0.2397, 0.7524, 0.4364], ["In", 0.5102, 0.0028, 0.4365], ["In", 0.7397, 0.2384, 0.4439], ["In", 0.5204, 0.5253, 0.4338], ["In", 0.7556, 0.7458, 0.4376], ["P", 0.1398, 0.3661, 0.4007], ["P", 0.3759, 0.124, 0.3957], ["P", 0.1093, 0.8842, 0.3997], ["P", 0.3711, 0.6273, 0.3957], ["P", 0.6306, 0.3732, 0.3975], ["P", 0.8706, 0.1321, 0.3951], ["P", 0.6274, 0.8697, 0.3955], ["P", 0.889, 0.6179, 0.3993], ["In", 0.0047, 0.254, 0.3538], ["In", 0.2458, 0.9979, 0.354], ["In", 0.0004, 0.7519, 0.3533], ["In", 0.2493, 0.4952, 0.3529], ["In", 0.5005, 0.2516, 0.353], ["In", 0.7508, 0.9998, 0.3525], ["In", 0.499, 0.7509, 0.3517], ["In", 0.7557, 0.4998, 0.3536], ["P", 0.125, 0.125, 0.3091], ["P", 0.375, 0.375, 0.3091], ["P", 0.125, 0.625, 0.3091], ["P", 0.375, 0.875, 0.3091], ["P", 0.625, 0.125, 0.3091], ["P", 0.875, 0.375, 0.3091], ["P", 0.625, 0.625, 0.3091], ["P", 0.875, 0.875, 0.3091], ["In", 0.0, 0.0, 0.265], ["In", 0.25, 0.25, 0.265], ["In", 0.0, 0.5, 0.265], ["In", 0.25, 0.75, 0.265], ["In", 0.5, 0.0, 0.265], ["In", 0.75, 0.25, 0.265], ["In", 0.5, 0.5, 0.265], ["In", 0.75, 0.75, 0.265], ["P", 0.125, 0.375, 0.2208], ["P", 0.375, 0.125, 0.2208], ["P", 0.125, 0.875, 0.2208], ["P", 0.375, 0.625, 0.2208], ["P", 0.625, 0.375, 0.2208], ["P", 0.875, 0.125, 0.2208], ["P", 0.625, 0.875, 0.2208], ["P", 0.875, 0.625, 0.2208], ["In", 0.0, 0.25, 0.1766], ["In", 0.25, 0.0, 0.1766], ["In", 0.0, 0.75, 0.1766], ["In", 0.25, 0.5, 0.1766], ["In", 0.5, 0.25, 0.1766], ["In", 0.75, 0.0, 0.1766], ["In", 0.5, 0.75, 0.1766], ["In", 0.75, 0.5, 0.1766], ["P", 0.125, 0.125, 0.1325], ["P", 0.375, 0.375, 0.1325], ["P", 0.125, 0.625, 0.1325], ["P", 0.375, 0.875, 0.1325], ["P", 0.625, 0.125, 0.1325], ["P", 0.875, 0.375, 0.1325], ["P", 0.625, 0.625, 0.1325], ["P", 0.875, 0.875, 0.1325], ["In", 0.9903, 0.0083, 0.0898], ["In", 0.2497, 0.2573, 0.0878], ["In", 0.0012, 0.5005, 0.088], ["In", 0.2455, 0.7508, 0.0878], ["In", 0.5049, 0.9957, 0.0895], ["In", 0.7569, 0.2457, 0.0865], ["In", 0.4994, 0.4994, 0.0856], ["In", 0.7433, 0.7512, 0.0867], ["P", 0.1262, 0.3829, 0.0404], ["P", 0.3878, 0.1309, 0.0481], ["P", 0.1124, 0.8816, 0.0482], ["P", 0.3595, 0.6178, 0.0429], ["P", 0.6337, 0.3718, 0.0417], ["P", 0.877, 0.1214, 0.0386], ["P", 0.6109, 0.8695, 0.0401], ["P", 0.8748, 0.6256, 0.0445], ["In", 0.0484, 0.2151, 0.0017], ["In", 0.2494, 0.0091, 0.0115], ["In", 0.9662, 0.7779, 0.0025], ["In", 0.2182, 0.5271, 0.9911], ["In", 0.5227, 0.232, 0.0003], ["In", 0.7367, 0.9892, 0.994], ["In", 0.4631, 0.7573, 0.998], ["In", 0.7632, 0.4966, 0.9984], ["O", 0.6402, 0.6339, 0.4641], ["Ti", 0.2225, 0.9088, 0.8724], ["O", 0.7364, 0.0683, 0.7655], ["N", 0.244, 0.7744, 0.9039], ["Si", 0.5806, 0.6048, 0.9386], ["O", 0.0636, 0.1955, 0.8523], ["Si", 0.5321, 0.4661, 0.5846], ["N", 0.1254, 0.6643, 0.8128], ["O", 0.8458, 0.4607, 0.5799], ["O", 0.5886, 0.5653, 0.5578], ["O", 0.1401, 0.1088, 0.4707], ["O", 0.0861, 0.9824, 0.6774], ["Ti", 0.9369, 0.3407, 0.8354], ["Ti", 0.3289, 0.1995, 0.6508], ["O", 0.4321, 0.3661, 0.8736], ["O", 0.0385, 0.569, 0.5437], ["O", 0.0655, 0.3624, 0.805], ["O", 0.802, 0.6304, 0.5272], ["Ti", 0.189, 0.8037, 0.9545], ["Ti", 0.8194, 0.7312, 0.6678], ["N", 0.0782, 0.1551, 0.5495], ["Ti", 0.3753, 0.8284, 0.7302], ["Si", 0.9344, 0.3657, 0.9226], ["Si", 0.118, 0.0545, 0.5166], ["Ti", 0.2322, 0.9751, 0.6496], ["Si", 0.1141, 0.5995, 0.5866], ["Ti", 0.8347, 0.1277, 0.8655], ["Si", 0.3692, 0.4597, 0.8459], ["O", 0.1122, 0.8867, 0.8354], ["O", 0.8659, 0.2599, 0.5665], ["O", 0.2044, 0.5144, 0.7499], ["Ti", 0.3345, 0.6382, 0.9072], ["Ti", 0.5879, 0.0958, 0.9142], ["Ti", 0.6802, 0.0544, 0.6027], ["O", 0.7134, 0.6367, 0.7706], ["O", 0.8658, 0.2984, 0.8869], ["Ti", 0.1534, 0.2018, 0.7992], ["Ti", 0.875, 0.6077, 0.5774], ["O", 0.3517, 0.8891, 0.6158], ["O", 0.4726, 0.5054, 0.626], ["Si", 0.5081, 0.3506, 0.914], ["O", 0.3518, 0.8561, 0.4648], ["O", 0.4377, 0.3978, 0.5583], ["O", 0.6335, 0.4248, 0.6877], ["O", 0.7296, 0.2414, 0.7176], ["O", 0.6037, 0.2559, 0.9086], ["O", 0.5921, 0.078, 0.7041], ["N", 0.1942, 0.6967, 0.5586], ["Ti", 0.7299, 0.8207, 0.9072], ["O", 0.6503, 0.0984, 0.4638], ["Si", 0.7512, 0.366, 0.7002], ["N", 0.9808, 0.9963, 0.5098], ["Si", 0.3559, 0.9322, 0.5055], ["O", 0.4006, 0.5856, 0.8612], ["Si", 0.3734, 0.0075, 0.8084], ["O", 0.9848, 0.5624, 0.7605], ["O", 0.3926, 0.4399, 0.7992], ["O", 0.8081, 0.4302, 0.7375], ["O", 0.8463, 0.8448, 0.5512], ["O", 0.1765, 0.4944, 0.608], ["O", 0.6278, 0.1151, 0.9708], ["N", 0.2181, 0.1177, 0.6205], ["O", 0.151, 0.6288, 0.4742], ["O", 0.4379, 0.0925, 0.9142], ["O", 0.6287, 0.8443, 0.5778], ["O", 0.8296, 0.0568, 0.6958], ["Ti", 0.8727, 0.3529, 0.5176], ["O", 0.3533, 0.9232, 0.8464], ["N", 0.786, 0.7024, 0.6122], ["Ti", 0.3163, 0.408, 0.7528], ["Si", 0.0927, 0.1645, 0.6004], ["O", 0.6377, 0.8678, 0.7771], ["Ti", 0.0222, 0.5638, 0.7048], ["O", 0.2038, 0.0488, 0.8984], ["O", 0.0999, 0.6853, 0.6931], ["N", 0.8514, 0.8769, 0.9651], ["O", 0.069, 0.8969, 0.9437], ["O", 0.3407, 0.318, 0.4895], ["Ti", 0.6567, 0.9935, 0.8136], ["N", 0.8914, 0.8367, 0.8907], ["N", 0.9686, 0.088, 0.6112], ["O", 0.4041, 0.8548, 0.5436], ["O", 0.2278, 0.4482, 0.8516], ["N", 0.4536, 0.033, 0.4948], ["Ti", 0.7775, 0.3318, 0.6092], ["O", 0.5659, 0.4723, 0.9244], ["O", 0.7215, 0.1835, 0.6229], ["O", 0.8477, 0.8636, 0.4692], ["Ti", 0.4912, 0.9112, 0.5873], ["O", 0.2402, 0.2794, 0.7618], ["Si", 0.1781, 0.4171, 0.898], ["O", 0.2471, 0.3307, 0.6601], ["O", 0.6699, 0.6784, 0.9111], ["O", 0.5485, 0.253, 0.5153], ["O", 0.6342, 0.6062, 0.9832], ["O", 0.5542, 0.9851, 0.6362], ["O", 0.6455, 0.934, 0.9259], ["N", 0.2115, 0.2796, 0.9075], ["Ti", 0.4956, 0.4014, 0.6661], ["O", 0.9834, 0.4184, 0.4908], ["O", 0.8268, 0.3621, 0.6595], ["N", 0.8726, 0.0024, 0.8262], ["O", 0.4245, 0.2993, 0.9507], ["O", 0.0745, 0.8392, 0.7585], ["O", 0.7191, 0.8522, 0.8479], ["N", 0.2431, 0.5139, 0.9286], ["O", 0.0175, 0.77, 0.5081], ["O", 0.2488, 0.8465, 0.6952], ["Ti", 0.6753, 0.5546, 0.5124], ["Ti", 0.8303, 0.5383, 0.774], ["Ti", 0.9147, 0.992, 0.6549], ["O", 0.3513, 0.9304, 0.7686], ["O", 0.0503, 0.1249, 0.7718], ["Ti", 0.0888, 0.8386, 0.705], ["O", 0.509, 0.0396, 0.8094], ["O", 0.0055, 0.643, 0.6109], ["O", 0.0634, 0.4445, 0.6745], ["O", 0.8652, 0.4453, 0.9517], ["Si", 0.0636, 0.7891, 0.8048], ["O", 0.0725, 0.2969, 0.614], ["O", 0.1202, 0.6836, 0.9798], ["Ti", 0.9112, 0.1091, 0.5581], ["O", 0.5311, 0.0498, 0.5684], ["O", 0.935, 0.838, 0.6778], ["Ti", 0.3008, 0.1772, 0.9322], ["N", 0.8584, 0.2194, 0.8141], ["O", 0.6366, 0.3828, 0.5985], ["O", 0.2777, 0.1067, 0.8108], ["N", 0.4527, 0.6722, 0.9421], ["N", 0.939, 0.0628, 0.9088], ["Si", 0.1053, 0.6702, 0.5185], ["O", 0.1426, 0.8962, 0.608], ["O", 0.4655, 0.7113, 0.7459], ["O", 0.8803, 0.6055, 0.689], ["O", 0.4098, 0.4115, 0.7103], ["O", 0.5146, 0.4625, 0.4901], ["O", 0.4685, 0.264, 0.643], ["Ti", 0.585, 0.1061, 0.5162], ["O", 0.3141, 0.8628, 0.9821], ["Si", 0.4541, 0.3551, 0.5122], ["O", 0.8578, 0.2246, 0.4891], ["Si", 0.9186, 0.8649, 0.511], ["Si", 0.4957, 0.0086, 0.6798], ["O", 0.9241, 0.7819, 0.8114], ["O", 0.6978, 0.7606, 0.6986], ["O", 0.0043, 0.2649, 0.9442], ["Si", 0.8596, 0.8654, 0.8427], ["N", 0.1946, 0.1397, 0.9731], ["N", 0.3622, 0.0629, 0.677], ["Ti", 0.8953, 0.0985, 0.7841], ["Ti", 0.2427, 0.851, 0.5731], ["Si", 0.7179, 0.107, 0.7186], ["N", 0.791, 0.9408, 0.6217], ["O", 0.4885, 0.8846, 0.7007], ["Ti", 0.622, 0.7456, 0.7472], ["Si", 0.1402, 0.3919, 0.6393], ["N", 0.6851, 0.0791, 0.8641], ["N", 0.2241, 0.9587, 0.5266], ["O", 0.7381, 0.0733, 0.5499], ["Ti", 0.1166, 0.5261, 0.7955], ["O", 0.7406, 0.4191, 0.4998], ["Ti", 0.0799, 0.1503, 0.9034], ["Si", 0.7623, 0.8296, 0.5902], ["O", 0.856, 0.4686, 0.8211], ["O", 0.0354, 0.4292, 0.8941], ["Si", 0.9395, 0.9267, 0.9267]]}, "structure_after_r2scan": {"lattice_angstrom": [[11.81, 0.0, 0.0], [0.0, 11.81, 0.0], [0.0, 0.0, 33.429]], "sites_fractional": [["In", 0.9813, 0.0237, 0.4459], ["In", 0.2546, 0.229, 0.4487], ["In", 0.0323, 0.5093, 0.444], ["In", 0.2371, 0.7502, 0.4386], ["In", 0.5045, 0.0009, 0.4376], ["In", 0.7366, 0.2309, 0.4409], ["In", 0.5202, 0.5255, 0.4357], ["In", 0.7536, 0.7458, 0.4388], ["P", 0.1383, 0.367, 0.4017], ["P", 0.3738, 0.1247, 0.3964], ["P", 0.1082, 0.8833, 0.4009], ["P", 0.3694, 0.627, 0.3971], ["P", 0.6284, 0.3738, 0.398], ["P", 0.8718, 0.1279, 0.394], ["P", 0.6247, 0.8688, 0.3965], ["P", 0.8877, 0.6186, 0.4002], ["In", 0.0051, 0.2548, 0.3539], ["In", 0.245, 0.9966, 0.3546], ["In", 1.0, 0.7516, 0.3538], ["In", 0.2488, 0.495, 0.3533], ["In", 0.4992, 0.2509, 0.3531], ["In", 0.7481, 0.9966, 0.3525], ["In", 0.4973, 0.7494, 0.3522], ["In", 0.7553, 0.4998, 0.354], ["P", 0.125, 0.125, 0.3091], ["P", 0.375, 0.375, 0.3091], ["P", 0.125, 0.625, 0.3091], ["P", 0.375, 0.875, 0.3091], ["P", 0.625, 0.125, 0.3091], ["P", 0.875, 0.375, 0.3091], ["P", 0.625, 0.625, 0.3091], ["P", 0.875, 0.875, 0.3091], ["In", 0.0, 0.0, 0.265], ["In", 0.25, 0.25, 0.265], ["In", 0.0, 0.5, 0.265], ["In", 0.25, 0.75, 0.265], ["In", 0.5, 0.0, 0.265], ["In", 0.75, 0.25, 0.265], ["In", 0.5, 0.5, 0.265], ["In", 0.75, 0.75, 0.265], ["P", 0.125, 0.375, 0.2208], ["P", 0.375, 0.125, 0.2208], ["P", 0.125, 0.875, 0.2208], ["P", 0.375, 0.625, 0.2208], ["P", 0.625, 0.375, 0.2208], ["P", 0.875, 0.125, 0.2208], ["P", 0.625, 0.875, 0.2208], ["P", 0.875, 0.625, 0.2208], ["In", 0.0, 0.25, 0.1766], ["In", 0.25, 0.0, 0.1766], ["In", 0.0, 0.75, 0.1766], ["In", 0.25, 0.5, 0.1766], ["In", 0.5, 0.25, 0.1766], ["In", 0.75, 0.0, 0.1766], ["In", 0.5, 0.75, 0.1766], ["In", 0.75, 0.5, 0.1766], ["P", 0.125, 0.125, 0.1325], ["P", 0.375, 0.375, 0.1325], ["P", 0.125, 0.625, 0.1325], ["P", 0.375, 0.875, 0.1325], ["P", 0.625, 0.125, 0.1325], ["P", 0.875, 0.375, 0.1325], ["P", 0.625, 0.625, 0.1325], ["P", 0.875, 0.875, 0.1325], ["In", 0.99, 0.0085, 0.0897], ["In", 0.2501, 0.2572, 0.0875], ["In", 0.0023, 0.4993, 0.0878], ["In", 0.246, 0.7501, 0.0878], ["In", 0.5067, 0.9946, 0.0896], ["In", 0.7567, 0.2459, 0.0865], ["In", 0.4993, 0.4998, 0.0856], ["In", 0.7441, 0.7506, 0.0868], ["P", 0.1287, 0.384, 0.0404], ["P", 0.3904, 0.1312, 0.0493], ["P", 0.1118, 0.8797, 0.0489], ["P", 0.3616, 0.6192, 0.0429], ["P", 0.634, 0.374, 0.0423], ["P", 0.877, 0.1224, 0.0389], ["P", 0.6129, 0.8684, 0.0408], ["P", 0.8763, 0.6265, 0.0449], ["In", 0.0488, 0.2155, 0.0022], ["In", 0.2522, 0.0068, 0.0139], ["In", 0.9674, 0.7775, 0.0021], ["In", 0.2211, 0.531, 0.9914], ["In", 0.5236, 0.2328, 0.0011], ["In", 0.7403, 0.9873, 0.9951], ["In", 0.4653, 0.7587, 0.9978], ["In", 0.7609, 0.5006, 0.999], ["O", 0.6388, 0.6344, 0.4657], ["Ti", 0.2192, 0.9127, 0.8727], ["O", 0.7268, 0.0873, 0.7679], ["N", 0.2469, 0.7795, 0.9045], ["Si", 0.5812, 0.6075, 0.9395], ["O", 0.0621, 0.2064, 0.8528], ["Si", 0.524, 0.4705, 0.5858], ["N", 0.103, 0.6593, 0.8159], ["O", 0.8381, 0.4726, 0.5885], ["O", 0.5802, 0.5702, 0.5592], ["O", 0.1361, 0.1118, 0.4719], ["O", 0.0753, 0.9917, 0.6781], ["Ti", 0.9353, 0.3513, 0.8366], ["Ti", 0.3257, 0.207, 0.6515], ["O", 0.438, 0.3632, 0.8766], ["O", 0.0298, 0.5756, 0.5476], ["O", 0.0647, 0.3728, 0.8058], ["O", 0.7965, 0.6361, 0.5311], ["Ti", 0.1889, 0.8079, 0.9548], ["Ti", 0.8015, 0.7519, 0.67], ["N", 0.0705, 0.1591, 0.5508], ["Ti", 0.3665, 0.8379, 0.7319], ["Si", 0.9354, 0.3695, 0.9241], ["Si", 0.1124, 0.0592, 0.5179], ["Ti", 0.2221, 0.9848, 0.6507], ["Si", 0.1092, 0.6047, 0.5896], ["Ti", 0.8307, 0.1357, 0.8677], ["Si", 0.3721, 0.4526, 0.8479], ["O", 0.1077, 0.8846, 0.8368], ["O", 0.8587, 0.2684, 0.5663], ["O", 0.218, 0.5287, 0.7558], ["Ti", 0.3361, 0.6405, 0.9064], ["Ti", 0.588, 0.0962, 0.9181], ["Ti", 0.6716, 0.0615, 0.6033], ["O", 0.7097, 0.6453, 0.7712], ["O", 0.864, 0.3076, 0.8878], ["Ti", 0.1489, 0.213, 0.7986], ["Ti", 0.8696, 0.6153, 0.5816], ["O", 0.3436, 0.899, 0.6167], ["O", 0.4625, 0.5133, 0.6264], ["Si", 0.5091, 0.3518, 0.9178], ["O", 0.3444, 0.8584, 0.4666], ["O", 0.4327, 0.3975, 0.5598], ["O", 0.6269, 0.4463, 0.6882], ["O", 0.697, 0.252, 0.7164], ["O", 0.6056, 0.2565, 0.9156], ["O", 0.5845, 0.0703, 0.7074], ["N", 0.1859, 0.7029, 0.5616], ["Ti", 0.7271, 0.8239, 0.9074], ["O", 0.6453, 0.0973, 0.4641], ["Si", 0.7365, 0.3744, 0.701], ["N", 0.9765, 0.0, 0.5106], ["Si", 0.3497, 0.9358, 0.507], ["O", 0.4016, 0.5812, 0.8617], ["Si", 0.3695, 0.0208, 0.8089], ["O", 0.9777, 0.5689, 0.7519], ["O", 0.4003, 0.4278, 0.8018], ["O", 0.7985, 0.4301, 0.7392], ["O", 0.8436, 0.8547, 0.5529], ["O", 0.1765, 0.501, 0.6099], ["O", 0.6297, 0.1136, 0.9744], ["N", 0.2123, 0.1255, 0.6215], ["O", 0.1461, 0.6305, 0.4774], ["O", 0.438, 0.0931, 0.9201], ["O", 0.6254, 0.8576, 0.5785], ["O", 0.8227, 0.0744, 0.6988], ["Ti", 0.8679, 0.3505, 0.516], ["O", 0.3473, 0.9307, 0.8453], ["N", 0.7805, 0.7159, 0.6141], ["Ti", 0.3178, 0.4144, 0.7556], ["Si", 0.0878, 0.1731, 0.6013], ["O", 0.6343, 0.881, 0.7793], ["Ti", 0.9995, 0.5792, 0.6955], ["O", 0.2014, 0.0541, 0.8991], ["O", 0.0899, 0.6966, 0.6917], ["N", 0.8564, 0.8793, 0.9657], ["O", 0.0707, 0.9012, 0.9417], ["O", 0.334, 0.3178, 0.492], ["Ti", 0.6525, 0.0066, 0.8151], ["N", 0.8876, 0.8447, 0.8903], ["N", 0.9625, 0.0999, 0.6132], ["O", 0.3977, 0.8583, 0.5451], ["O", 0.2341, 0.4375, 0.8547], ["N", 0.4484, 0.0348, 0.4957], ["Ti", 0.7709, 0.3387, 0.6105], ["O", 0.5681, 0.4733, 0.9277], ["O", 0.7141, 0.1883, 0.6238], ["O", 0.8414, 0.865, 0.4709], ["Ti", 0.4836, 0.9188, 0.5881], ["O", 0.2323, 0.2885, 0.7606], ["Si", 0.1804, 0.418, 0.9001], ["O", 0.2423, 0.3371, 0.6621], ["O", 0.6707, 0.6792, 0.9119], ["O", 0.544, 0.255, 0.5153], ["O", 0.633, 0.6125, 0.9846], ["O", 0.5459, 0.9937, 0.6369], ["O", 0.645, 0.9346, 0.9294], ["N", 0.2072, 0.2812, 0.9129], ["Ti", 0.489, 0.4131, 0.6674], ["O", 0.9789, 0.4251, 0.4922], ["O", 0.817, 0.3628, 0.6618], ["N", 0.863, 0.0122, 0.8266], ["O", 0.4221, 0.3043, 0.954], ["O", 0.0726, 0.8393, 0.7601], ["O", 0.7128, 0.8595, 0.8496], ["N", 0.2447, 0.5191, 0.9294], ["O", 0.0122, 0.7737, 0.5097], ["O", 0.2381, 0.8588, 0.6969], ["Ti", 0.6718, 0.5602, 0.5151], ["Ti", 0.826, 0.5462, 0.7719], ["Ti", 0.9062, 0.0056, 0.6577], ["O", 0.3505, 0.9487, 0.7678], ["O", 0.0433, 0.1342, 0.7725], ["Ti", 0.0807, 0.8465, 0.7065], ["O", 0.5042, 0.0539, 0.8119], ["O", 0.0023, 0.6412, 0.6168], ["O", 0.0555, 0.4508, 0.6745], ["O", 0.8675, 0.4494, 0.9537], ["Si", 0.0542, 0.7889, 0.8062], ["O", 0.0694, 0.3059, 0.6139], ["O", 0.1213, 0.6867, 0.9796], ["Ti", 0.905, 0.1144, 0.5604], ["O", 0.5231, 0.057, 0.5688], ["O", 0.9209, 0.8526, 0.6818], ["Ti", 0.2981, 0.1771, 0.9355], ["N", 0.8551, 0.2315, 0.8158], ["O", 0.629, 0.3887, 0.6007], ["O", 0.2734, 0.1194, 0.8122], ["N", 0.4525, 0.6739, 0.9421], ["N", 0.9363, 0.0689, 0.9088], ["Si", 0.0986, 0.6739, 0.5213], ["O", 0.1346, 0.9033, 0.6095], ["O", 0.4587, 0.726, 0.7508], ["O", 0.8523, 0.6178, 0.6879], ["O", 0.4048, 0.425, 0.7116], ["O", 0.5072, 0.465, 0.4917], ["O", 0.4657, 0.2725, 0.6461], ["Ti", 0.5807, 0.1083, 0.5163], ["O", 0.3146, 0.8621, 0.9834], ["Si", 0.4487, 0.3566, 0.5135], ["O", 0.8546, 0.2266, 0.4863], ["Si", 0.914, 0.8695, 0.512], ["Si", 0.4867, 0.0125, 0.6806], ["O", 0.9141, 0.7922, 0.8105], ["O", 0.6809, 0.7783, 0.701], ["O", 0.9994, 0.2647, 0.9456], ["Si", 0.8522, 0.874, 0.8427], ["N", 0.196, 0.1375, 0.9765], ["N", 0.3548, 0.0715, 0.6783], ["Ti", 0.8889, 0.1111, 0.7851], ["Ti", 0.236, 0.8578, 0.575], ["Si", 0.7057, 0.1179, 0.7205], ["N", 0.7851, 0.9509, 0.6238], ["O", 0.4731, 0.8854, 0.6985], ["Ti", 0.6146, 0.7566, 0.7507], ["Si", 0.137, 0.3982, 0.6404], ["N", 0.6825, 0.0859, 0.8672], ["N", 0.2192, 0.9649, 0.5288], ["O", 0.7324, 0.0794, 0.5506], ["Ti", 0.097, 0.5321, 0.7896], ["O", 0.7355, 0.4233, 0.5044], ["Ti", 0.0798, 0.1567, 0.9027], ["Si", 0.7582, 0.8409, 0.5912], ["O", 0.8637, 0.4829, 0.8191], ["O", 0.0379, 0.4313, 0.8964], ["Si", 0.9394, 0.9316, 0.9263]]}, "definitions": "The barrier for holes is the channel's valence edge less the insulator's, and that for electrons is the insulator's conduction edge less the channel's. By our own rule, the glass's valence edge passes over one filled level for every 20 anions, which in oxides usually puts it 0.2 to 0.7 eV under the highest, and with nitrogen can put it further. Its conduction edge passes over up to as many empty levels that are spread over fewer than ten atoms.", "run_times": ["r²SCAN and HSE06 on the channel's crystal in our DFT code (8 atoms): 28 s on 16 vCPUs (AMD EPYC).", "melt, quench and vibrations of the glass with PET-MAD, 6 runs (113 atoms): 1,363 to 2,914 s each on 4 vCPUs (AMD EPYC, Intel Xeon).", "r²SCAN relaxation of the glass in our DFT code, 6 runs (113 atoms): 298 to 844 s each on 16 vCPUs (Intel Xeon).", "levels of the glass in our DFT code, once with HSE06 and twice with dielectric-dependent PBE0, 6 runs (113 atoms): 553 to 2,884 s each on 16 vCPUs (AMD EPYC, Intel Xeon).", "melt and quench of the insulator on the channel with PET-MAD, 10 runs (254 atoms): 646 to 1,513 s each on 16 vCPUs (AMD EPYC, Intel Xeon).", "r²SCAN relaxation of the stack in our DFT code, 10 runs (254 atoms): 183 to 639 s each on 16 vCPUs (AMD EPYC, Intel Xeon)."]}